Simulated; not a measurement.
{"formula": "FeNiPt2", "space_group": "I4/mmm", "property": "magnetic moments under pressure", "method": {"name": "r²SCAN, from cells of slightly less and more volume with the shape and atoms relaxed, at 0 K", "program": "dft", "known_error": "In our tests of r²SCAN on three strongly magnetic metals, the net moment's fall with pressure was within 12% of the measured one in two of them, but three times too small in YFe₂, and in 29 crystals whose d ln m/d ln V was 1 or more, another meta-GGA found no magnetic order in half, and typically differed by a factor of two in the rest."}, "notes": ["The values leave out spin–orbit coupling.", "The remaining notes are on the crystal's structure and ground state.", "r²SCAN puts the magnetic metals Cr, Fe and Co too low in energy beside many of their compounds, so one that has been made can seem unstable, most of all where that element is among its competing phases.", "r²SCAN can give a metal moments that are too large, or that the real one lacks, and can choose the wrong order."], "caution": "Some of these results are doubtful; see the notes after them.", "structure": {"cell": {"a": 3.862, "c": 7.248}, "sites": [["Fe", "2a", 0, 0, 0], ["Ni", "2b", 0, 0, 0.5], ["Pt", "4d", 0, 0.5, 0.25]], "relaxed_in": "r²SCAN", "starting_structure": "a calculated one from the Alexandria database"}, "values": {"log_moment_slope_with_log_volume": 0.58, "hydrostatic_bulk_modulus_GPa": 225}, "ground_state": {"method": "r²SCAN", "program": "dft", "energy_above_hull_meV_per_atom": 17, "magnetic_order": "ferromagnetic"}, "notes_on_the_results": {"notes": ["With 2% less and more volume (steps of 0.02 in ln V), and the shape and atoms relaxed, in the same magnetic order, the pressure changes by +4.72 and −4.29 GPa, which is a bulk modulus of 225 GPa. Each 1% of volume changes a by 0.31% and c by 0.38%.", "The integral of the spin density's size, which is 1.37 μB per atom, changes by −1.22% when squeezed and by +1.09% when stretched, so d ln m/d ln V is 0.58. The net moment changes by −0.056 and +0.049 μB per formula unit.", "Its elastic constants didn't settle whether the structure is mechanically stable, and these results are for it with its symmetry kept.", "The remaining notes are on the crystal's structure and ground state.", "The crystal lies 17 meV per atom above another structure of this formula, one from the Materials Project in space group P4/mmm."]}, "run_times": {"this_property": ["r²SCAN relaxation in a fixed cell, 7 runs (4 atoms, 3,888 k-points, spin-polarised, 1 step): 6 to 39 s each on 16 vCPUs, summing to 97 s."]}}